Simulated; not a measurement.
{"title": "Electromigration barriers: the Si vacancy on PdSi(011)", "crystal": {"formula": "PdSi", "structure": "MnP type", "space group": "Pnma (62)", "r²SCAN conventional cell's edges in Å, and its angles": [5.583, 3.45, 6.13, 90.0, 90.0, 90.0]}, "face": "An ideal cut, bare and relaxed, with no search for a reconstruction or segregation. It has Si outermost. Of this plane's 4 ideal cuts it's the lowest in r²SCAN, at the exact composition. Of the 5 densest lattice planes that were compared, this has the lowest r²SCAN surface energy, as the mean of a cut's two sides. Those cuts are all between whole layers. A face with only part of its top layer wasn't among them, and can be lower.", "method": "Plane-wave PAW DFT, in a periodic slab of 104 atoms, 8.8 Å thick, with its lowest layers held, about 15 Å of vacuum and a dipole correction, at the perfect crystal's lattice at 0 K, with no spin–orbit coupling or zero-point energy. The learned potential PET-MAD proposed the starting structures, and gives none of the values. Structures and vibrations are r²SCAN's, without spin, with 0.25 eV of Gaussian smearing and k-points about 0.24 Å⁻¹ apart. Energies are single points on an interpolated mesh that is twice as fine, extrapolated from 0.15 eV of smearing to none, each with a search for lower electronic and magnetic states at 0.24 Å⁻¹. PBEsol and RPBE take those structures, scaled to their own volumes of the crystal. The smooth cutoff's middle is 390 eV in r²SCAN and 360 eV in the others.", "lab_check": "This method missed its lab check. The main method differed from 11 measured barriers of a metal's own adatom, on faces of Al, Cu, Ir, Rh and W, by 22% on average (9 too high), and gave no value for 1 more. Our limit for passing is 20%. Vacancies, formation energies and compounds' faces are unchecked.", "our_tests": "In r²SCAN, on pure metals, larger slabs moved 47 defects' easiest barriers on average by 5% of their mean size (0.29 eV at most, and 8 by over 10%), their formation energies by 10% (0.22 eV, and 22), and 39 activation energies by 4% (0.28 eV, and 7). Denser k-points moved barriers and activation energies by under 1% on average, and δD's prefactor by up to twofold. Compounds' faces weren't tested so. A search can miss a lower form or route. ", "about": "As this defect travels it carries 1 Si atom the other way. A migration barrier is the highest saddle of the lowest route found on which the defect advances without end, over the lowest form that has the same atoms, which needn't lie on that route. How much it carries depends on its number too, so the activation energy adds its formation energy, with atoms taken from or given to the bulk. That is an effective energy at 300 °C, with the chemical potentials that the bulk's single defects set at the exact composition. δD is its number per area in equilibrium, with its vibrations' entropy, times its diffusion coefficient and an atom's volume, on a terrace with no steps or thermal expansion. Neither δD nor the activation energy is given where it forms for under 0.15 eV in this slab, since a face with so cheap a defect wouldn't stay as it was cut. Rates are from classical harmonic transition-state theory, with the forms in equilibrium with each other, and are poor for barriers under about 0.15 eV. All methods use r²SCAN's vibrations of all the free atoms, in which any mode under 0.5 THz counts as that, but for a saddle's unstable one. Diffusion is that of a walk on the listed hops. A hop with no prefactor of its own takes that of r²SCAN's limiting one, and a form with no vibrations of its own takes the entropy of r²SCAN's lowest. The walk's count of parallel paths can be threefold off. The temperatures stand for a working chip, an accelerated test and the hottest step in making its wiring, at zero pressure. The current's force isn't calculated here. Lengths are in Å, volumes in Å³, charges in e and moments in μB. Bader charges are rough, and are left out where the program found their basins unstable.", "search": {"about": "The potential tried hops of near atoms of either element into an empty site, and of two in a chain where one alone fell back. The defect had to stay within about 5 Å across, with at most three further misplaced atoms or empty sites, and no deeper than 1.6 Å. It sought no saddle over 7 eV. r²SCAN screened the likely hops by single points, and refined the lowest routes by climbing-image elastic bands.", "on the potential": {"forms": 62, "elastic bands": 426}, "in r²SCAN": {"single points": 21, "relaxations": 2, "elastic bands": 2}}, "effective formation energy of its lowest form, eV": {"PBEsol": 0.3}, "supercell": [[11.1664, -7.0347, 0.0], [11.1664, 7.0347, 0.0], [0.0, 0.0, 24.0]], "top layers of the clean face, in r²SCAN": {"Si": {"mean Bader charge": 0.48}, "Pd": {"mean Bader charge": -0.61}}, "forms, with energies over each method's lowest": [{"form": 1, "energy, eV": {"r²SCAN": 0.0, "PBEsol": 0.0, "RPBE": 0.0}, "in r²SCAN": {"parts": [{"part": "Si vacancy", "site's depth under the top": 0.0, "neighbours": {"Si": "1 at 2.42", "Pd": "1 at 2.50, 1 at 2.53, 2 at 2.60"}, "neighbours in the perfect cell": {"Pd": "2 at 2.45, 2 at 2.50", "Si": "1 at 2.56"}, "neighbours' mean Bader charges": {"Si": 0.6, "Pd": -0.65}}], "structure": {"elements, in order": "Si24Pd16Si31Pd32", "positions": [[12.1487, -2.3678, 6.5], [12.9757, -5.8851, 6.5], [15.7673, -0.7496, 7.5688], [14.9403, -4.267, 7.5688], [12.1487, -0.6758, 9.5066], [12.9757, -4.1931, 9.5066], [17.7319, -2.3678, 6.5], [7.3925, 1.1495, 6.5], [10.1841, 6.285, 7.5688], [9.3571, 2.7677, 7.5688], [17.7319, -0.6758, 9.5066], [7.3925, 2.8415, 9.5066], [12.1487, 4.6669, 6.5], [12.9757, 1.1495, 6.5], [4.6009, -0.7496, 7.5688], [14.9403, 2.7677, 7.5688], [12.1487, 6.3589, 9.5066], [12.9757, 2.8415, 9.5066], [6.5655, -2.3678, 6.5], [18.5589, 1.1495, 6.5], [10.1841, -0.7496, 7.5688], [9.3571, -4.267, 7.5688], [6.5655, -0.6758, 9.5066], [7.3925, -4.1931, 9.5066], [13.9415, -2.1566, 8.3606], [11.1829, -5.6739, 8.3606], [11.1499, -2.7862, 8.7149], [2.8081, 0.7311, 8.7149], [8.3583, 4.8781, 8.3606], [5.5997, 1.3607, 8.3606], [16.7331, -2.7862, 8.7149], [8.3913, 0.7311, 8.7149], [13.9415, 4.8781, 8.3606], [11.1829, 1.3607, 8.3606], [11.1499, 4.2485, 8.7149], [13.9745, 0.7311, 8.7149], [8.3583, -2.1566, 8.3606], [16.7661, 1.3607, 8.3606], [5.5667, -2.7862, 8.7149], [19.5577, 0.7311, 8.7149], [4.5931, 0.8346, 10.5896], [14.9432, -2.6812, 10.5844], [12.1415, -6.0941, 12.5171], [12.9271, -2.6394, 12.4742], [4.6092, 2.2977, 13.64], [14.9634, -1.1986, 13.6868], [12.9414, -1.298, 15.247], [10.1745, 0.8411, 10.5754], [9.3691, 4.3538, 10.5835], [6.5827, 0.9, 12.4818], [7.3866, 4.4146, 12.479], [10.1769, 2.3218, 13.6684], [9.3598, 5.8195, 13.6655], [6.5231, 2.3185, 15.325], [18.6035, -1.1882, 15.3297], [15.7594, 0.8293, 10.5893], [14.9359, 4.3551, 10.5923], [12.1636, 0.8942, 12.4922], [12.9576, 4.4031, 12.4809], [15.7448, 2.3048, 13.6734], [3.8232, -1.2233, 13.6613], [12.1189, 2.3261, 15.3471], [12.9722, 5.9186, 15.2147], [10.1846, -6.1966, 10.5906], [9.3571, -2.6832, 10.5846], [17.7496, 0.9043, 12.4772], [7.3825, -2.6307, 12.4628], [10.2597, -4.7165, 13.7668], [9.3579, -1.183, 13.6609], [17.7213, 2.3083, 15.3253], [7.4501, -1.2258, 15.3437], [13.9275, -0.6018, 11.4003], [11.1875, -4.0982, 11.3689], [11.132, -1.1968, 11.6756], [13.986, -4.7209, 11.6897], [2.7548, 0.8373, 14.162], [11.1866, -2.5723, 14.2144], [11.1072, -6.8536, 14.4758], [13.9981, -3.3024, 14.4437], [19.5134, -0.5902, 11.3731], [5.6243, 2.9312, 11.365], [16.7192, -1.2105, 11.6986], [8.4166, 2.3053, 11.6993], [8.3145, 0.9064, 14.2972], [16.8435, -2.6164, 14.2783], [5.6168, 0.1832, 14.5485], [8.3775, 3.7114, 14.5502], [2.7578, -0.5881, 11.4074], [11.202, 2.9266, 11.3719], [11.1392, 5.8263, 11.69], [13.9874, 2.2908, 11.7088], [13.8882, 0.8905, 14.3265], [11.238, 4.4094, 14.3006], [11.1618, 0.2295, 14.5507], [13.956, 3.7238, 14.5548], [8.344, -0.5871, 11.3739], [16.77, 2.9288, 11.3771], [5.5526, -1.2172, 11.691], [8.4064, -4.7327, 11.6831], [19.4773, 0.9127, 14.259], [5.6665, -2.6341, 14.2712], [16.7589, 0.1963, 14.5381], [8.3777, -3.3294, 14.5135]]}}}, {"form": 2, "energy, eV": {"r²SCAN": 1.02, "PBEsol": 1.16, "RPBE": 0.9}, "in r²SCAN": {"parts": [{"part": "Si vacancy", "site's depth under the top": 0.0}, {"part": "Si vacancy", "site's depth under the top": 0.0}, {"part": "Si on Pd's site", "site's depth under the top": 0.8}, {"part": "Pd adatom", "height over the top": 0.39, "straight beneath": "Si, 8.2 down", "neighbours": {"Si": "1 at 2.33, 1 at 2.36, 1 at 2.47", "Pd": "1 at 2.77, 1 at 2.85"}}], "the parts' distances from each other, from an antisite's lattice site": [3.63, 2.45, 3.77, 2.44, 3.18, 1.96], "other atoms far off any site, with that distance": [["Si", 0.78]]}}], "hops, with energies likewise": [{"hop": 1, "from form": 2, "to form": 1, "moves": ["Si goes 2.25 Å, from Pd's site to Si's site", "Pd goes 1.96 Å, from off the sites to Pd's site"], "saddle, eV": {"r²SCAN": 1.21, "PBEsol": 1.24, "RPBE": 1.05}, "r²SCAN Vineyard prefactor from form 1, THz": 24.0}, {"hop": 2, "from form": 1, "to form": 2, "moves": ["Pd goes 2.0 Å, from Pd's site to off the sites", "Si goes 1.67 Å, from Si's site to Pd's site"], "saddle, eV": {"r²SCAN": 1.24, "PBEsol": 1.37, "RPBE": 1.08}, "r²SCAN Vineyard prefactor from form 1, THz": 50.0}], "directions": {"along [100]": "The search found no route that advances without end.", "across [100]": {"the hops in one period of r²SCAN's route, each in some orientation and sense": [2, 1, 2, 1], "limiting hop": {"r²SCAN": 2, "PBEsol": 2, "RPBE": 2}, "migration barrier, eV": {"r²SCAN": 1.24, "PBEsol": 1.37, "RPBE": 1.08, "spread": "0.28 eV, or 23% of their mean size"}, "activation energy, with its formation, eV": {"r²SCAN": 1.52, "PBEsol": 1.67, "RPBE": 1.3, "spread": "0.37 eV, or 25% of their mean size"}, "rates": {"r²SCAN unstable mode, i THz": 1.8, "r²SCAN Vineyard prefactor from form 1, in the fixed cell, THz": 50.0, "log10 of the passages over one such saddle each way, per second, over the number of defects in the lowest form": {"100 °C": {"r²SCAN": -3.1, "PBEsol": -4.8, "RPBE": -0.9, "spread": 3.9}, "300 °C": {"r²SCAN": 2.8, "PBEsol": 1.7, "RPBE": 4.2, "spread": 2.5}, "400 °C": {"r²SCAN": 4.4, "PBEsol": 3.5, "RPBE": 5.6, "spread": 2.1}}}, "log10 of the defect's own diffusion coefficient at 300 °C, in cm²/s": {"r²SCAN": -12.5, "PBEsol": -13.3, "RPBE": -11.1}, "log10 of δD, in cm³/s": {"100 °C": {"r²SCAN": -30.7, "PBEsol": -32.5, "RPBE": -27.8, "spread": 4.7}, "300 °C": {"r²SCAN": -23.6, "PBEsol": -24.7, "RPBE": -21.7, "spread": 3.0}, "400 °C": {"r²SCAN": -21.6, "PBEsol": -22.6, "RPBE": -20.0, "spread": 2.6}}, "limiting saddle, in r²SCAN": {"moving atoms": [{"element": "Pd", "off the straight line": 0.39, "neighbours": {"Si": "1 at 2.35, 1 at 2.43, 1 at 2.89, 1 at 3.02", "Pd": "1 at 2.69, 1 at 3.08"}, "Bader charge": -0.35}, {"element": "Si", "off the straight line": 0.08, "neighbours": {"Pd": "1 at 2.37, 1 at 2.43, 1 at 2.86, 1 at 2.96", "Si": "1 at 2.37, 1 at 2.55"}, "Bader charge": 0.39}], "structure": {"elements, in order": "Si24Pd16Si31Pd32", "positions": [[12.1487, -2.3678, 6.5], [12.9757, -5.8851, 6.5], [15.7673, -0.7496, 7.5688], [14.9403, -4.267, 7.5688], [12.1487, -0.6758, 9.5066], [12.9757, -4.1931, 9.5066], [17.7319, -2.3678, 6.5], [7.3925, 1.1495, 6.5], [10.1841, 6.285, 7.5688], [9.3571, 2.7677, 7.5688], [17.7319, -0.6758, 9.5066], [7.3925, 2.8415, 9.5066], [12.1487, 4.6669, 6.5], [12.9757, 1.1495, 6.5], [4.6009, -0.7496, 7.5688], [14.9403, 2.7677, 7.5688], [12.1487, 6.3589, 9.5066], [12.9757, 2.8415, 9.5066], [6.5655, -2.3678, 6.5], [18.5589, 1.1495, 6.5], [10.1841, -0.7496, 7.5688], [9.3571, -4.267, 7.5688], [6.5655, -0.6758, 9.5066], [7.3925, -4.1931, 9.5066], [13.9415, -2.1566, 8.3606], [11.1829, -5.6739, 8.3606], [11.1499, -2.7862, 8.7149], [2.8081, 0.7311, 8.7149], [8.3583, 4.8781, 8.3606], [5.5997, 1.3607, 8.3606], [16.7331, -2.7862, 8.7149], [8.3913, 0.7311, 8.7149], [13.9415, 4.8781, 8.3606], [11.1829, 1.3607, 8.3606], [11.1499, 4.2485, 8.7149], [13.9745, 0.7311, 8.7149], [8.3583, -2.1566, 8.3606], [16.7661, 1.3607, 8.3606], [5.5667, -2.7862, 8.7149], [19.5577, 0.7311, 8.7149], [4.6001, 0.8437, 10.5909], [14.9303, -2.6878, 10.5901], [12.1377, -6.0998, 12.5153], [13.0081, -2.591, 12.6019], [4.4721, 2.34, 13.6083], [14.9675, -1.2568, 13.645], [13.1645, -1.8976, 15.0482], [10.1828, 0.8338, 10.5811], [9.3797, 4.3355, 10.5862], [6.5764, 0.8962, 12.4973], [7.4355, 4.4081, 12.4426], [10.1629, 2.2406, 13.7221], [9.3617, 5.762, 13.669], [6.3466, 2.3942, 15.3655], [18.6118, -1.22, 15.3235], [15.7545, 0.8326, 10.5764], [14.9298, 4.3552, 10.5927], [12.1774, 0.8635, 12.5061], [12.9592, 4.4061, 12.4999], [15.7539, 2.2925, 13.6605], [3.8029, -1.228, 13.668], [12.1845, 2.2038, 15.2598], [12.9534, 5.8804, 15.2446], [10.2067, -6.1829, 10.6082], [9.3705, -2.692, 10.5902], [17.7588, 0.8977, 12.4562], [7.3709, -2.6317, 12.4532], [10.2219, -4.7734, 13.7749], [9.3343, -1.1705, 13.6495], [17.7081, 2.293, 15.319], [7.4015, -1.2196, 15.326], [13.9246, -0.5874, 11.3306], [11.2075, -4.0902, 11.4106], [11.1462, -1.2038, 11.6554], [13.9838, -4.6953, 11.7205], [2.7227, 0.8126, 14.1666], [11.1159, -2.6493, 14.125], [11.0943, -6.909, 14.4626], [14.8145, -3.612, 15.5233], [19.5291, -0.5945, 11.3604], [5.6185, 2.9441, 11.3895], [16.7269, -1.2015, 11.6612], [8.4194, 2.2774, 11.697], [8.2657, 0.8823, 14.3357], [16.8844, -2.5954, 14.1306], [5.5707, 0.2167, 14.5426], [8.3549, 3.673, 14.5553], [2.7554, -0.5818, 11.3971], [11.2087, 2.9061, 11.4028], [11.1466, 5.81, 11.6938], [13.9846, 2.2944, 11.7134], [13.9539, 0.8503, 14.2844], [11.2349, 4.3394, 14.3173], [11.2117, 0.1263, 14.5448], [13.9666, 3.703, 14.5641], [8.3433, -0.5972, 11.3637], [16.7651, 2.9253, 11.3683], [5.5392, -1.2192, 11.6904], [8.4093, -4.7403, 11.6811], [19.4683, 0.8785, 14.2504], [5.652, -2.633, 14.2683], [16.774, 0.1898, 14.5083], [8.3532, -3.3323, 14.5046]]}}}}, "for reference, copper's vacancy on (111), calculated alike": {"migration barrier, eV": {"r²SCAN": 0.74, "PBEsol": 0.75, "RPBE": 0.63}, "activation energy, with its formation, eV": {"r²SCAN": 1.61, "PBEsol": 1.68, "RPBE": 1.35}}, "doubts": ["Some of these results are doubtful; see the notes after them."], "notes_on_the_results": {"doubts": ["In r²SCAN the Si adatom on (011) forms for under 0.15 eV, so in equilibrium this face wouldn't stay as it was cut."]}, "run_times": ["r²SCAN relaxation of the crystal, and its stresses in each functional, in the DFT code (8 atoms): 150 s on 16 vCPUs (AMD EPYC).", "r²SCAN relaxation of the clean face in the DFT code (26 atoms): 40 s on 16 vCPUs (AMD EPYC).", "r²SCAN relaxation, 3 runs (103 to 104 atoms): 10 to 17 s each on one H100.", "r²SCAN single point, with a search for lower electronic states, in the DFT code, 5 runs (103 to 104 atoms): 28 to 32 s each on one H100.", "PBEsol single point, with a search for lower electronic states, in the DFT code (104 atoms): 277 s on 16 vCPUs (Intel Xeon 6975P-C).", "RPBE single point, with a search for lower electronic states, in the DFT code (104 atoms): 451 s on 16 vCPUs (AMD EPYC 9755).", "r²SCAN vibrations in the DFT code (104 atoms): 1,915 s on 16 vCPUs (AMD EPYC).", "search for forms and paths on a learned potential (103 atoms): 9,346 s on 16 vCPUs (AMD EPYC).", "r²SCAN single points on proposed structures in the DFT code, 4 runs (103 atoms): 14 to 15 s each on one H100.", "r²SCAN climbing-image elastic band in the DFT code, 2 runs (103 atoms): 34 to 36 s each on one H100.", "PBEsol single point, with a search for lower electronic states, in the DFT code, 4 runs (103 atoms): 16 to 29 s each on one H100.", "RPBE single point, with a search for lower electronic states, in the DFT code, 4 runs (103 atoms): 16 to 20 s each on one H100.", "r²SCAN vibrations, for some of the atoms, in the DFT code, 12 runs (103 atoms): 120 to 135 s each on one H100."]}